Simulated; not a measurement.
{"formula": "Li7O2Br3", "space_group": "I4/mmm", "property": "band gap under pressure", "method": {"name": "r²SCAN, from cells of slightly less and more volume with the shape and atoms relaxed, at 0 K", "program": "dft", "known_error": "In our tests of r²SCAN on nine mostly stiff crystals without moments, the gap's dE/d ln V was on average 1.0 eV from the measured one and its dE/dP 7 meV per GPa, though a soft crystal's error per GPa can be many times that."}, "notes": ["The remaining notes are on the crystal's structure and ground state.", "The gap in r²SCAN is typically 20 to 30% too narrow, by our tests."], "caution": "Some of these results are doubtful; see the notes after them.", "values": {"gap_slope_with_pressure_meV_per_GPa": 154, "gap_slope_with_log_volume_eV": -5.93, "least_direct_gap_slope_with_log_volume_eV": null, "hydrostatic_bulk_modulus_GPa": 38.6}, "structure": {"cell": {"a": 3.931, "c": 21.619}, "sites": [["Li", "2a", 0, 0, 0], ["Li", "4e", 0, 0, 0.1785], ["Li", "8g", 0, 0.5, 0.0923], ["O", "4e", 0, 0, 0.0912], ["Br", "2b", 0, 0, 0.5], ["Br", "4e", 0, 0, 0.3119]], "relaxed_in": "r²SCAN", "starting_structure": "a calculated one from the Materials Project"}, "ground_state": {"method": "r²SCAN", "program": "dft", "energy_above_hull_meV_per_atom": 23, "band_gap_eV": 5.28, "magnetic_order": "none"}, "notes_on_the_results": {"notes": ["With 2% less and more volume (steps of 0.02 in ln V), and the shape and atoms relaxed, the pressure changes by +0.83 and −0.72 GPa, which is a bulk modulus of 38.6 GPa. Each 1% of volume changes a by 0.25% and c by 0.51%.", "The r²SCAN gap changes by +121 meV when squeezed and by −116 meV when stretched, so dE/d ln V is −5.93 eV and dE/dP is 153.6 meV per GPa.", "The least direct gap changes by +36 meV when squeezed and by −127 meV when stretched. Those make no single slope. The squeezed side alone gives a dE/d ln V of −1.80 eV and the stretched side −6.37, and neither counts as a result."]}, "run_times": {"this_property": ["r²SCAN relaxation in a fixed cell, 7 runs (12 atoms, 256 k-points): from 6 s (1 step) to 8 s (4 steps) on 16 vCPUs (AMD EPYC), summing to 50 s.", "r²SCAN single point with band energies, 3 runs (12 atoms, 64 k-points, bands at 29 k-points): 7 s each on 4 vCPUs (AMD EPYC), summing to 21 s.", "Together these used 15 vCPU-minutes."]}}